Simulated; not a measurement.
{"formula": "ScIr4Al3", "space_group": "P4/mmm", "property": "Bader charges", "method": {"name": "r²SCAN, with Bader's analysis of the density", "program": "our DFT code", "known_error": "In our tests on over 100 crystals, our DFT code's and VASP's mean charges of an element differed by 0.01 e in the median, and by about 0.3 e at most, in perchlorates, where our DFT code's match a calculation with all the electrons."}, "notes": ["Sites are numbered by element in the order of the structure's list, and are given only where an element's atoms differ by 0.05 e or more.", "A Bader charge is not an oxidation state: in a salt it's usually smaller, and in an alloy it also counts how the atoms share the space.", "Our own script averages the atoms' charges, and gives any maximum of the density on a bond between two like atoms of a non-metal or metalloid to those atoms.", "Electrons between the atoms, as in an electride, count as an atom's unless the density has a maximum there.", "The values leave out spin–orbit coupling."], "values": {"mean_charges_e": {"Sc": 1.6, "Ir": -2.06, "Al": 2.21}, "charges_of_unlike_sites_e": {"Al1": 2.25, "Al2": 2.12, "Al3": 2.26}, "mean_basin_volumes_Å3": {"Sc": 8.6, "Ir": 22.7, "Al": 4.6}}, "structure": {"cell": {"a": 4.291, "c": 6.148}, "sites": [["Sc", "1a", 0, 0, 0], ["Ir", "4i", 0, 0.5, 0.2606], ["Al", "1b", 0, 0, 0.5], ["Al", "1c", 0.5, 0.5, 0], ["Al", "1d", 0.5, 0.5, 0.5]], "relaxed_in": "r²SCAN", "starting_structure": "a calculated one from the Alexandria database"}, "ground_state": {"method": "r²SCAN", "program": "our DFT code", "energy_above_hull_meV_per_atom": 0, "magnetic_order": "none"}, "run_times": {"this_property": ["Our DFT code, r²SCAN single point with Bader charges (8 atoms, 768 k-points): 18 s on 4 vCPUs (AMD EPYC)."]}}